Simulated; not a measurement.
{"material": "CuBi", "space_group": "Pmma (51)", "method": "Plane-wave PAW DFT in our DFT code, on a perfect, fully ordered crystal, which may really be disordered, or stable only at another pressure or temperature. The main method, r²SCAN, relaxed it at 0 K within its space group, and searched its primitive cell for a lower electronic or magnetic state. Its Fermi surface is in r²SCAN, PBEsol, LAK (the meta-GGA of Lebeda, Aschebrock and Kümmel), HSE06 and r²SCAN with spin–orbit coupling, all from that structure and any moments, with no further search. Spin–orbit coupling is left out unless it's named. The interpolated bands were cut into sheets at a row of energies, for a thermal mean at 295 K, and Chambers's formula was summed over the electrons' semiclassical orbits on them, without magnetic breakdown. Except in any section on phonons, the scattering isn't calculated. Every state is assumed to have either the same mean free path λ or the same relaxation time, whose size then cancels from the weak-field Hall coefficient. In r²SCAN, PBEsol, LAK and HSE06 the sheets are the program's coarser ones, since the run with the usual ones failed. The Hall tensors for assumed scattering in r²SCAN, PBEsol, LAK, HSE06 and r²SCAN with spin–orbit coupling, at 295 and 0 K, and any bands' parts of them, come instead from further runs, in which our own code summed the weak-field limit of Chambers's formula over the sheets' triangles, with no orbits. Those sheets were cut at the usual accuracy.", "definitions": "The Hall tensor R is that of E = (R B) × J, and is negative for electrons. Its mean is a third of its trace. The Hall density is 1/|eR|, from that mean, and counts the carriers only for a single round pocket. ρλ is the resistivity times an equal path, and its mean is that of the mean conductivity. The Hall mobility is the size of the mean R over the mean resistivity, so in an anisotropic metal it mixes directions. It's left out where the anisotropy is extreme, or puts it above the mobility for every choice of axes. The ballistic conductance is per area of the named plane. x lies along a, y in the plane of a and b, and z at right angles to both.", "tests": "Our tests, as shares of a Hall tensor's largest component (or of 0.5e-10 m³/C, if that is more), for assumed scattering: in the main method, finer meshes and sheets moved about 4,000 metals' tensors at 0 K by a median 0.3%, about one in 100 by over 10%, and the worst by 56%. Our own sum over the triangles stands in for the orbits where the usual sheets failed, where ρλ differs over tenfold between directions, or where the tensors at 0 and 295 K lie very far apart. In PBEsol, VASP with BoltzTraP2 repeated 131 cells of up to 8 atoms within a median 2.5% for equal paths and 5% for equal times, though a tenth were over about 20% off, and the worst 73%. The finer settings moved the mean transverse magnetoresistance at 100 T nm by a median 0.3% of itself and up to 20%, where it's over 0.001%. HSE06's k-mesh is twice as coarse as the others', and neither it nor the phonons' meshes were tested.", "lab_check": "Our Hall coefficients missed their lab check, which was fixed beforehand for equal paths. In 15 nonmagnetic compounds at room temperature, two of them silicides and none an aluminide, the main method's differed from the measured ones by a median 59%, with one sign wrong, and 5 of 14 elements' signs were wrong too. For equal times the compounds' differed by 57%, with no sign wrong. With the phonons' own scattering they differed by 39%, with no sign wrong, in the 14 that gave a value. Most of the measurements are of films or were read off figures, and three doubtful ones were left out. Other studies of three of our worst misses, which we looked for only afterwards, differ from those used by up to tenfold and lie nearer to ours, so these figures may overstate our errors up to twofold.", "doubts": ["Dispersion may matter to its structure, and was left out, so any weakly bound layers or chains may lie too far apart.", "Some of these results are doubtful; see the notes after them."], "with_the_phonons'_scattering": "Its phonons weren't calculated, so its stability is unchecked too.", "Hall_coefficient_at_295_K_for_assumed_scattering_1e-10_m3_C": {"r²SCAN": {"equal_mean_free_paths": {"field along a": 3.16, "field along b": -6.57, "field along c": 1.08, "mean": -0.777}, "equal_relaxation_times": {"field along a": 3.1, "field along b": -7.85, "field along c": 0.831, "mean": -1.31}}, "PBEsol": {"equal_mean_free_paths": {"field along a": 2.6, "field along b": -5.14, "field along c": 0.696, "mean": -0.613}, "equal_relaxation_times": {"field along a": 2.59, "field along b": -7.69, "field along c": 1.06, "mean": -1.35}}, "LAK": {"equal_mean_free_paths": {"field along a": 3.25, "field along b": -7.07, "field along c": 1.25, "mean": -0.856}, "equal_relaxation_times": {"field along a": 3.0, "field along b": -8.29, "field along c": 0.619, "mean": -1.55}}, "HSE06": {"equal_mean_free_paths": {"field along a": 2.83, "field along b": -8.17, "field along c": 1.35, "mean": -1.33}, "equal_relaxation_times": {"field along a": 2.8, "field along b": -7.91, "field along c": 0.901, "mean": -1.4}}, "r²SCAN with spin–orbit coupling": {"equal_mean_free_paths": {"field along a": 2.14, "field along b": -10.8, "field along c": -1.05, "mean": -3.25}, "equal_relaxation_times": {"field along a": -0.945, "field along b": -8.24, "field along c": -0.173, "mean": -3.12}}}, "its_mean_for_equal_paths": {"sign": "All 5 methods with a value have it negative, though they share that assumption.", "range_across_methods_1e-10_m3_C": 2.64, "as_percent_of_their_mean_size": 190.0}, "from_that_mean": {"r²SCAN": {"sign": "as of electrons", "Hall_density_1e22_per_cm3": 8.03, "Hall_density_per_atom": 1.81, "Hall_mobility_for_each_nm_of_path_cm2_V_s": 0.398}, "PBEsol": {"sign": "as of electrons", "Hall_density_1e22_per_cm3": 10.2, "Hall_density_per_atom": 2.29, "Hall_mobility_for_each_nm_of_path_cm2_V_s": 0.319}, "LAK": {"sign": "as of electrons", "Hall_density_1e22_per_cm3": 7.29, "Hall_density_per_atom": 1.64, "Hall_mobility_for_each_nm_of_path_cm2_V_s": 0.436}, "HSE06": {"sign": "as of electrons", "Hall_density_1e22_per_cm3": 4.69, "Hall_density_per_atom": 1.05, "Hall_mobility_for_each_nm_of_path_cm2_V_s": 0.694}, "r²SCAN with spin–orbit coupling": {"sign": "as of electrons", "Hall_density_1e22_per_cm3": 1.92, "Hall_density_per_atom": 0.431, "Hall_mobility_for_each_nm_of_path_cm2_V_s": 1.22}}, "by_band_in_r²SCAN_for_equal_paths": {"about": "The bands near the Fermi level, upwards in energy, but for those with next to no part. Two that a screw axis sticks together on a face of the zone count as one.", "bands": [{"percent_of_the_conductivity": 0.1, "part_of_the_mean_Hall_coefficient_1e-10_m3_C": 0.061}, {"percent_of_the_conductivity": 46.5, "part_of_the_mean_Hall_coefficient_1e-10_m3_C": 2.75}, {"percent_of_the_conductivity": 50.4, "part_of_the_mean_Hall_coefficient_1e-10_m3_C": -1.69}, {"percent_of_the_conductivity": 3.0, "part_of_the_mean_Hall_coefficient_1e-10_m3_C": -1.9}]}, "magnetoresistance": {"about": "The rise of the resistivity in a field, in % and to no finer than 0.001, for equal paths. It depends only on the field times the path. A mean is over fields and currents along x, y and z. These values have no lab check.", "transverse_mean": {"r²SCAN": {"100 T nm": 3.8, "1000 T nm": 71.0}, "PBEsol": {"100 T nm": 3.9, "1000 T nm": 73.0}, "LAK": {"100 T nm": 3.8, "1000 T nm": 71.0}, "HSE06": {"100 T nm": 4.1, "1000 T nm": 71.0}, "r²SCAN with spin–orbit coupling": {"100 T nm": 2.3, "1000 T nm": 56.0}}, "longitudinal_mean": {"r²SCAN": {"100 T nm": 1.7, "1000 T nm": 22.0}, "PBEsol": {"100 T nm": 1.6, "1000 T nm": 21.0}, "LAK": {"100 T nm": 1.7, "1000 T nm": 22.0}, "HSE06": {"100 T nm": 1.9, "1000 T nm": 23.0}, "r²SCAN with spin–orbit coupling": {"100 T nm": 1.3, "1000 T nm": 21.0}}, "in_r²SCAN_at_100_T_nm": {"field along x": {"current along x": 0.83, "current along y": 0.83, "current along z": 3.9}, "field along y": {"current along x": 1.7, "current along y": 0.86, "current along z": 6.2}, "field along z": {"current along x": 5.3, "current along y": 4.7, "current along z": 3.4}}}, "Fermi_surface": {"r²SCAN": {"rho_lambda_1e-16_ohm_m2": {"along a": 12.1, "along b": 16.4, "along c": 95.7, "mean": 19.5}, "mean_speed_1e5_m_s": 9.21, "ballistic_conductance_1e15_S_m2": {"(001)": 0.124, "(100)": 0.52, "(010)": 0.422, "(110)": 0.461, "(101)": 0.452, "(011)": 0.387, "(111)": 0.433}}, "PBEsol": {"rho_lambda_1e-16_ohm_m2": {"along a": 11.9, "along b": 16.6, "along c": 83.1, "mean": 19.2}, "mean_speed_1e5_m_s": 8.63, "ballistic_conductance_1e15_S_m2": {"(001)": 0.139, "(100)": 0.527, "(010)": 0.417, "(110)": 0.468, "(101)": 0.46, "(011)": 0.385, "(111)": 0.44}}, "LAK": {"rho_lambda_1e-16_ohm_m2": {"along a": 12.3, "along b": 16.4, "along c": 100.0, "mean": 19.6}, "mean_speed_1e5_m_s": 9.32, "ballistic_conductance_1e15_S_m2": {"(001)": 0.12, "(100)": 0.517, "(010)": 0.425, "(110)": 0.458, "(101)": 0.449, "(011)": 0.388, "(111)": 0.43}}, "HSE06": {"rho_lambda_1e-16_ohm_m2": {"along a": 12.0, "along b": 15.9, "along c": 96.1, "mean": 19.2}, "mean_speed_1e5_m_s": 10.8, "ballistic_conductance_1e15_S_m2": {"(001)": 0.123, "(100)": 0.528, "(010)": 0.434, "(110)": 0.47, "(101)": 0.459, "(011)": 0.398, "(111)": 0.441}}, "r²SCAN with spin–orbit coupling": {"rho_lambda_1e-16_ohm_m2": {"along a": 18.8, "along b": 18.2, "along c": 225.0, "mean": 26.6}, "mean_speed_1e5_m_s": 8.16, "ballistic_conductance_1e15_S_m2": {"(001)": 0.0742, "(100)": 0.343, "(010)": 0.348, "(110)": 0.361, "(101)": 0.297, "(011)": 0.311, "(111)": 0.336}}}, "at_0_K": {"Hall_coefficient_1e-10_m3_C": {"r²SCAN": {"equal_mean_free_paths": {"field along a": 3.63, "field along b": -5.71, "field along c": 1.25, "mean": -0.28}, "equal_relaxation_times": {"field along a": 3.25, "field along b": -7.7, "field along c": 1.0, "mean": -1.15}}}, "largest_change_of_a_component_with_finer_meshes_and_sheets_in_r²SCAN": {"equal_mean_free_paths": {"1e-10_m3_C": 0.015, "percent_of_the_largest_component": 0.3}, "equal_relaxation_times": {"1e-10_m3_C": 0.015, "percent_of_the_largest_component": 0.2}}}, "copper_calculated_likewise": {"Hall_coefficient_at_295_K_1e-10_m3_C": {"with_the_phonons'_scattering": {"r²SCAN": -0.399, "PBEsol": -0.389, "RPBE": -0.477}, "equal_mean_free_paths": {"r²SCAN": -0.357, "PBEsol": -0.358, "LAK": -0.35, "HSE06": -0.375}, "equal_relaxation_times": {"r²SCAN": -0.452, "PBEsol": -0.453, "LAK": -0.444, "HSE06": -0.472}}, "transverse_magnetoresistance_at_100_T_nm_percent": {"r²SCAN": 0.027, "PBEsol": 0.027, "LAK": 0.027, "HSE06": 0.028}}, "structure_in_r²SCAN": {"conventional_cell": {"lengths_A": [5.1407, 4.2434, 8.2486], "angles_deg": [90.0, 90.0, 90.0]}, "primitive_vectors_A": [[5.1407, 0.0, 0.0], [0.0, 4.2434, 0.0], [0.0, 0.0, 8.2486]], "fractional_sites": [["Cu", 0.0, 0.0, 0.0], ["Cu", 0.5, 0.0, 0.0], ["Cu", 0.25, 0.5, 0.0754], ["Cu", 0.75, 0.5, 0.9246], ["Bi", 0.25, 0.0, 0.3023], ["Bi", 0.75, 0.0, 0.6977], ["Bi", 0.25, 0.5, 0.7514], ["Bi", 0.75, 0.5, 0.2486]]}, "notes_on_the_results": {"doubts": ["In r²SCAN its bands' parts of the mean Hall coefficient for equal paths nearly cancel, so unequal scattering could change even its sign.", "In r²SCAN its ρλ differs 7.9-fold between directions, so a polycrystal's Hall coefficient can lie far from this mean."]}, "run_times": ["r²SCAN relaxation of the crystal, with a search for lower electronic states, in our DFT code (8 atoms): 102 s on 32 vCPUs (AMD EPYC).", "r²SCAN Fermi sheets at 295 K, with their orbits in a magnetic field, in our DFT code, in which at least one calculation stopped for want of memory: 40 s on 16 vCPUs (AMD EPYC).", "r²SCAN Fermi sheets at 295 K, with their orbits in a magnetic field, in our DFT code (8 atoms): 162 s on 16 vCPUs (AMD EPYC).", "r²SCAN Fermi sheets at 0 K, with their orbits in a magnetic field, in our DFT code, 2 runs (8 atoms): 28 to 161 s each on 16 vCPUs (AMD EPYC, Intel Xeon).", "PBEsol Fermi sheets at 295 K, with their orbits in a magnetic field, in our DFT code, in which at least one calculation stopped for want of memory: 60 s on 16 vCPUs (AMD EPYC 9755).", "PBEsol Fermi sheets at 295 K, with their orbits in a magnetic field, in our DFT code (8 atoms): 95 s on 16 vCPUs (Intel Xeon).", "LAK Fermi sheets at 295 K, with their orbits in a magnetic field, in our DFT code, in which at least one calculation stopped for want of memory: 42 s on 16 vCPUs (AMD EPYC).", "LAK Fermi sheets at 295 K, with their orbits in a magnetic field, in our DFT code (8 atoms): 218 s on 16 vCPUs (Intel Xeon).", "HSE06 Fermi sheets at 295 K, with their orbits in a magnetic field, in our DFT code, in which at least one calculation stopped for want of memory, 2 runs: 113 to 153 s each on 16 vCPUs (Intel Xeon).", "HSE06 Fermi sheets at 295 K, with their orbits in a magnetic field, in our DFT code (8 atoms): 122 s on 32 vCPUs (Intel Xeon).", "r²SCAN with spin–orbit coupling Fermi sheets at 295 K, with their orbits in a magnetic field, in our DFT code (8 atoms): 118 s on 16 vCPUs (AMD EPYC).", "r²SCAN Fermi sheets at 295 K, for the sum over their triangles, in our DFT code (8 atoms): 405 s on 16 vCPUs (AMD EPYC 9755).", "PBEsol Fermi sheets at 295 K, for the sum over their triangles, in our DFT code (8 atoms): 385 s on 16 vCPUs (Intel Xeon).", "LAK Fermi sheets at 295 K, for the sum over their triangles, in our DFT code (8 atoms): 452 s on 16 vCPUs (AMD EPYC).", "HSE06 Fermi sheets at 295 K, for the sum over their triangles, in our DFT code (8 atoms): 1,344 s on 16 vCPUs (Intel Xeon).", "r²SCAN with spin–orbit coupling Fermi sheets at 295 K, for the sum over their triangles, in our DFT code (8 atoms): 223 s on 16 vCPUs (AMD EPYC).", "r²SCAN Fermi sheets at 0 K, for the sum over their triangles, in our DFT code (8 atoms): 59 s on 16 vCPUs (Intel Xeon)."]}